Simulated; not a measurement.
{"material": "amorphous SiO₂/largely crystalline HfO₂ with an oxide layer of 50% Be and 50% C, at 3.6×10¹⁴ cations/cm²", "family": "thinner and thicker dipole layers between amorphous silica and largely crystalline hafnia", "design": {"dopant": "Be", "codopant": "C", "share": 50, "cations": 4}, "added_cations_1e14_per_cm2": {"Be": 1.81, "C": 1.81}, "method": "Learned potentials made this structure. NEP89 quenched the two films, and PET-MAD relaxed them, and then, with every mass set to 25 u, melted the middle of the stack at 5000 K, held it at 3200 K for 4.5 ps, cooled it to 1400 K in 9 ps and then to 100 K, and relaxed it. r²SCAN at 500 eV (PAW, Γ point, dipole correction) then relaxed it for up to 12 steps, towards 0.12 eV/Å. Atoms tagged 0 stayed where the potentials put them, and those tagged 2 moved as one body. The undoped stacks' and crystalline oxides' values were calculated beforehand in the DFT code, with the same PAW files. A threshold shift is the vacuum step of a blank, which is the same stack with a layer of HfO₂, less this stack's. In trials with C alone, at eight cations a cell, no chain of bonds joined the silica to the hafnia in 12 of 16 cells. The shift of such a cell is that of two separate faces with the oxide between them, and not of a bonded gate stack. About half of the carbon was free CO₂. The blank's layer has as many cations as this one. What HSE06 adds to the blank is taken from a blank with eight. No cell was tested for whether bonds still join the silica to the hafnia.", "check_against_measurements": "At this dose the method failed its check. With La, Al and Y, mean shifts from the blank were 0.165 V off, where predicting no shift gives 0.166, though the three came out in the measured order. From the stack with no layer, which wasn't the check's zero, they were 0.05 V off. The measured values were interpolated or scaled from other doses, and the other elements and quantities are unchecked at this one. No measured shift was compared for Be. No measured shift was compared for C.", "limits": "There is no silicon channel, gate metal or fixed charge, and the layer was put at the interface by hand. The potentials have no explicit long-range electrostatics. PET-MAD's energies favour large dipoles more than r²SCAN's do, so it probably exaggerates differences between layers. The slab's free faces can set its gap. The melt's height is fixed by an assumed volume for each oxide, which the added thickness mostly repeats.", "note": "This is one small glass. Its step scatters from glass to glass by 0.6 to 1.2 V, depending on the layer, so only the mean of many is a prediction. A state's shares are as the DFT code divides it among the atoms, and another division would give other shares.", "zero_of_the_shifts": "The blank only adds HfO₂ to HfO₂, which should shift nothing, yet its vacuum step lies 0.21 ± 0.05 V from that of the stack with no layer, for an unknown cause. So the zero of these shifts is unsure by about that much, and those from the blank were mostly more negative than the measured ones. This layer's mean shift is negative from the blank and positive from the stack with no layer, so the calculation doesn't show which way it moves a threshold.", "threshold_shift_of_all_cells_V": {"mean": -0.078, "standard_error": 0.097, "cells": 120, "mean_from_the_stack_with_no_layer": 0.145}, "r2SCAN": {"vacuum_step_hafnia_less_silica_eV": -2.977, "slab_gap_eV": 3.475, "highest_filled_state_shares": {"Si": 0.02, "O": 0.96, "Hf": 0.01, "C": 0.0, "Be": 0.01}, "lowest_empty_state_shares": {"Si": 0.0, "O": 0.39, "Hf": 0.61, "C": 0.0, "Be": 0.0}, "threshold_shift_V": 1.004, "largest_force_left_eV_per_angstrom": 0.037, "dopants": {"Be": {"effective_coordination_number": 3.26, "oxygen_bond_angstrom": 1.622, "share_of_its_oxygens_on_Si": 0.29, "share_of_its_oxygens_on_Hf": 0.29}, "C": {"effective_coordination_number": 2.87, "oxygen_bond_angstrom": 1.28, "share_of_its_oxygens_on_Si": 0.0, "share_of_its_oxygens_on_Hf": 0.5}}, "Si_O_Si_bridges": 42, "oxygens_on_one_Si": 12, "O_O_bonds": 0}, "structure_from_the_learned_potentials": {"cell_angstrom": [10.5, 10.5, 27.0], "elements": "Si O O O O O Si Si Si O O Si O O O O Si O Si O O Si Si O O O Si O O Si O O Si Si O Si O Si O O Si Si Si O O O O O Si O O O O O O O O O Si O O O Si O Si O Si O O O Si O Hf Hf Hf O O O O O O O O O O O O Hf Hf Hf O O Hf Hf Hf O Hf Hf O Hf Hf O O O O O Hf O O O Hf Hf O Hf O O O Hf O Hf O O O O O O O O Hf O O O O O O Hf Hf Hf O Hf O O O O O O C Be O O O O C Be", "tags": "1110001011101001010110000001010001111000110010010101001010110110100101012222112221122111111211222121212111221111211122122111122222122121222111221111111111", "positions_angstrom": [[9.594, 5.592, 11.097], [9.063, 5.172, 9.623], [4.336, 10.159, 9.473], [1.648, 9.165, 5.413], [3.771, 7.743, 5.035], [7.476, 1.032, 5.676], [1.917, 4.4, 10.774], [8.667, 5.42, 8.089], [9.796, 7.556, 15.049], [0.452, 0.762, 12.707], [5.816, 3.837, 10.804], [5.131, 8.196, 5.822], [8.968, 9.846, 11.705], [7.151, 5.95, 7.97], [3.136, 3.356, 6.979], [5.769, 6.457, 10.872], [9.757, 3.975, 6.067], [8.728, 4.767, 12.192], [4.71, 3.02, 6.951], [4.056, 1.958, 10.944], [1.827, 4.294, 9.15], [0.182, 9.459, 6.029], [2.316, 7.725, 5.732], [6.136, 0.165, 7.699], [9.752, 8.157, 5.692], [8.655, 4.036, 7.256], [6.038, 0.501, 6.139], [2.423, 9.926, 11.208], [9.465, 2.635, 5.262], [0.528, 4.673, 15.079], [4.958, 1.707, 6.013], [1.26, 6.576, 5.312], [10.224, 6.617, 5.877], [3.629, 9.145, 10.527], [1.674, 3.013, 11.544], [5.32, 2.438, 10.084], [9.68, 8.24, 13.607], [5.891, 5.716, 6.981], [1.317, 1.88, 8.28], [0.708, 3.971, 6.784], [5.931, 10.328, 9.264], [4.969, 5.123, 11.39], [0.189, 0.71, 8.439], [9.818, 6.382, 7.448], [7.223, 8.062, 12.38], [0.458, 9.828, 7.605], [9.933, 0.17, 5.314], [6.392, 1.185, 10.072], [9.016, 1.282, 6.03], [0.706, 5.393, 11.221], [6.062, 6.858, 5.807], [10.362, 0.671, 10.029], [9.345, 1.273, 7.65], [4.539, 5.926, 7.872], [3.425, 7.757, 9.662], [2.402, 7.455, 7.342], [9.386, 7.207, 11.229], [9.585, 5.311, 5.139], [9.747, 0.749, 11.539], [3.401, 5.052, 10.97], [4.741, 8.423, 7.393], [4.718, 8.725, 11.688], [8.826, 8.338, 12.217], [5.104, 2.772, 8.495], [6.098, 8.024, 11.197], [5.697, 9.625, 5.316], [1.774, 3.389, 7.849], [0.59, 4.336, 16.683], [5.662, 4.224, 6.381], [4.889, 5.157, 13.017], [3.788, 7.325, 8.149], [6.599, 8.946, 9.902], [4.459, 4.525, 21.525], [7.959, 9.778, 21.543], [6.209, 1.861, 20.428], [7.959, 0.746, 20.151], [8.29, 7.66, 15.698], [4.273, 9.537, 14.697], [6.211, 8.483, 21.912], [4.46, 3.272, 19.94], [7.963, 8.527, 19.958], [4.444, 1.012, 16.579], [3.672, 7.367, 14.749], [6.207, 5.672, 21.958], [6.206, 0.426, 21.964], [8.849, 1.995, 12.022], [6.897, 3.455, 13.868], [1.116, 8.358, 17.829], [4.542, 2.952, 17.446], [4.488, 9.988, 17.827], [9.842, 7.339, 18.387], [4.459, 0.745, 20.143], [8.029, 8.08, 17.757], [7.605, 5.428, 15.431], [4.459, 9.779, 21.54], [0.959, 0.746, 20.144], [0.959, 4.526, 21.53], [7.605, 4.058, 18.099], [4.461, 8.524, 19.956], [3.968, 5.26, 14.72], [7.958, 4.525, 21.528], [3.591, 4.682, 16.785], [2.709, 0.429, 21.961], [3.178, 1.275, 13.872], [6.168, 7.296, 18.38], [2.789, 2.29, 18.283], [2.711, 7.115, 20.437], [9.706, 3.233, 21.903], [7.854, 3.628, 16.229], [10.322, 3.416, 14.339], [4.578, 6.295, 17.631], [0.891, 2.695, 17.673], [9.712, 8.485, 21.913], [8.13, 0.741, 17.289], [1.973, 5.057, 14.504], [6.417, 2.107, 18.202], [7.96, 6.0, 20.145], [9.708, 1.864, 20.432], [6.661, 9.833, 17.593], [9.711, 7.116, 20.438], [2.711, 5.674, 21.958], [2.686, 7.062, 18.261], [8.664, 0.914, 15.416], [2.534, 9.777, 17.916], [0.906, 1.48, 16.156], [2.71, 3.233, 21.896], [0.954, 3.273, 19.946], [9.71, 0.428, 21.965], [2.709, 1.862, 20.426], [7.959, 3.273, 19.943], [5.701, 6.0, 15.772], [9.709, 5.673, 21.958], [0.961, 5.998, 20.144], [9.49, 2.134, 18.261], [0.96, 8.524, 19.956], [10.316, 1.49, 14.543], [0.959, 9.78, 21.539], [6.21, 7.116, 20.436], [6.208, 3.231, 21.897], [2.558, 1.283, 12.051], [5.109, 3.396, 15.254], [9.841, 5.872, 14.904], [4.46, 5.998, 20.139], [2.709, 8.486, 21.91], [5.788, 1.514, 14.272], [5.721, 4.6, 18.126], [4.129, 8.399, 15.276], [8.302, 3.342, 12.423], [9.311, 9.736, 17.665], [0.544, 8.052, 15.92], [4.467, 8.312, 16.574], [8.021, 5.847, 17.328], [5.976, 2.754, 14.423], [4.318, 0.769, 14.794]]}, "structure_after_r2SCAN": {"cell_angstrom": [10.5, 10.5, 27.0], "elements": "Si O O O O O Si Si Si O O Si O O O O Si O Si O O Si Si O O O Si O O Si O O Si Si O Si O Si O O Si Si Si O O O O O Si O O O O O O O O O Si O O O Si O Si O Si O O O Si O Hf Hf Hf O O O O O O O O O O O O Hf Hf Hf O O Hf Hf Hf O Hf Hf O Hf Hf O O O O O Hf O O O Hf Hf O Hf O O O Hf O Hf O O O O O O O O Hf O O O O O O Hf Hf Hf O Hf O O O O O O C Be O O O O C Be", "tags": "1110001011101001010110000001010001111000110010010101001010110110100101012222112221122111111211222121212111221111211122122111122222122121222111221111111111", "positions_angstrom": [[9.671, 5.662, 11.027], [9.091, 5.11, 9.619], [4.442, 10.135, 9.528], [1.648, 9.165, 5.413], [3.771, 7.743, 5.035], [7.476, 1.032, 5.676], [1.999, 4.433, 10.75], [8.667, 5.42, 8.089], [10.198, 7.781, 14.685], [0.562, 0.734, 12.604], [5.963, 3.857, 10.67], [5.131, 8.196, 5.822], [8.906, 9.968, 11.601], [7.151, 5.95, 7.97], [3.136, 3.356, 6.979], [5.904, 6.48, 10.602], [9.757, 3.975, 6.067], [8.785, 4.956, 12.225], [4.71, 3.02, 6.951], [4.194, 1.977, 10.933], [1.861, 4.311, 9.14], [0.182, 9.459, 6.029], [2.316, 7.725, 5.732], [6.136, 0.165, 7.699], [9.752, 8.157, 5.692], [8.655, 4.036, 7.256], [6.038, 0.501, 6.139], [2.564, 9.897, 11.274], [9.465, 2.635, 5.262], [0.868, 4.872, 14.752], [4.958, 1.707, 6.013], [1.26, 6.576, 5.312], [10.224, 6.617, 5.877], [3.733, 9.101, 10.556], [1.786, 3.046, 11.527], [5.431, 2.439, 10.038], [10.029, 8.354, 13.211], [5.891, 5.716, 6.981], [1.317, 1.88, 8.28], [0.708, 3.971, 6.784], [6.018, 10.336, 9.257], [5.119, 5.165, 11.169], [0.189, 0.71, 8.439], [9.818, 6.382, 7.448], [7.396, 7.987, 12.266], [0.458, 9.828, 7.605], [9.933, 0.17, 5.314], [6.509, 1.198, 10.038], [9.016, 1.282, 6.03], [0.773, 5.417, 11.209], [6.062, 6.858, 5.807], [10.412, 0.704, 10.02], [9.345, 1.273, 7.65], [4.539, 5.926, 7.872], [3.442, 7.752, 9.669], [2.402, 7.455, 7.342], [9.482, 7.29, 10.956], [9.585, 5.311, 5.139], [9.809, 0.803, 11.505], [3.512, 5.064, 10.915], [4.741, 8.423, 7.393], [4.87, 8.634, 11.652], [8.959, 8.411, 11.985], [5.104, 2.772, 8.495], [6.247, 7.998, 11.086], [5.697, 9.625, 5.316], [1.774, 3.389, 7.849], [0.985, 4.54, 16.354], [5.662, 4.224, 6.381], [5.235, 5.269, 12.78], [3.788, 7.325, 8.149], [6.745, 8.974, 9.849], [4.9, 4.73, 21.12], [8.4, 9.983, 21.139], [6.65, 2.066, 20.024], [8.4, 0.951, 19.746], [8.697, 7.935, 15.323], [4.524, 9.638, 14.376], [6.651, 8.688, 21.508], [4.901, 3.477, 19.536], [8.403, 8.732, 19.553], [4.891, 1.134, 16.271], [3.969, 7.468, 14.54], [6.648, 5.878, 21.553], [6.646, 0.632, 21.56], [9.053, 2.116, 12.104], [7.131, 3.508, 13.505], [1.533, 8.561, 17.423], [4.981, 3.102, 17.088], [4.922, 10.116, 17.519], [10.282, 7.494, 17.99], [4.9, 0.95, 19.738], [8.464, 8.233, 17.355], [7.992, 5.615, 14.938], [4.899, 9.984, 21.136], [1.399, 0.951, 19.739], [1.4, 4.732, 21.126], [8.091, 4.274, 17.653], [4.902, 8.73, 19.552], [4.286, 5.389, 14.431], [8.398, 4.73, 21.124], [3.999, 4.832, 16.482], [3.15, 0.634, 21.556], [3.376, 1.401, 13.767], [6.612, 7.448, 17.996], [3.207, 2.455, 17.891], [3.151, 7.32, 20.033], [10.146, 3.438, 21.499], [8.221, 3.855, 15.764], [10.578, 3.672, 14.036], [5.029, 6.453, 17.248], [1.31, 2.862, 17.266], [10.153, 8.69, 21.509], [8.515, 0.884, 17.064], [2.319, 5.194, 14.156], [6.863, 2.278, 17.837], [8.4, 6.206, 19.74], [10.149, 2.069, 20.028], [7.078, 9.972, 17.331], [10.151, 7.321, 20.034], [3.152, 5.879, 21.554], [3.119, 7.255, 17.872], [8.819, 1.11, 15.172], [2.961, 9.955, 17.563], [1.123, 1.682, 15.765], [3.151, 3.439, 21.491], [1.395, 3.478, 19.542], [10.151, 0.634, 21.56], [3.15, 2.067, 20.022], [8.399, 3.478, 19.539], [6.102, 6.138, 15.389], [10.15, 5.879, 21.554], [1.401, 6.203, 19.74], [9.9, 2.365, 17.89], [1.4, 8.729, 19.552], [10.402, 1.75, 14.232], [1.4, 9.985, 21.135], [6.65, 7.321, 20.032], [6.648, 3.436, 21.493], [2.689, 1.304, 11.989], [5.421, 3.476, 14.929], [10.244, 6.109, 14.601], [4.901, 6.203, 19.735], [3.15, 8.691, 21.506], [6.01, 1.59, 13.887], [6.191, 4.759, 17.73], [4.471, 8.561, 14.974], [8.334, 3.468, 12.384], [9.764, 9.9, 17.33], [0.957, 8.31, 15.516], [4.945, 8.48, 16.235], [8.452, 6.046, 16.866], [6.216, 2.8, 14.068], [4.593, 0.871, 14.548]]}, "run_times": ["melt and quench of 2 cells with the learned potential PET-MAD, 64 runs (154 atoms): 2,190 to 4,213 s each on 4 vCPUs (AMD EPYC, Intel Xeon).", "r²SCAN relaxation, 121 runs (154 atoms): 111 to 4,008 s each on 16 vCPUs (AMD EPYC, Intel Xeon).", "HSE06 single point, 4 runs (154 atoms): 328 to 388 s each on 16 vCPUs (AMD EPYC)."]}